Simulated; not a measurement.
{"formula": "Mg5RhPd6", "space_group": "Immm", "property": "orbital make-up of the electronic states", "method": {"name": "r²SCAN, with Löwdin's projections of the states", "program": "our DFT code", "known_error": "In our tests on 61 crystals, our DFT code and VASP agreed within 0.05 eV on a centre and 1 point on a share nine times in ten, but another choice of orbitals often changes a share by 10 to 60% of itself, and typically moves a centre by 0.1 eV, or by 0.3 for an early metal's d and 0.7 for a metal's p."}, "notes": ["Our DFT code projects the states on free atoms' orbitals, made orthogonal by Löwdin's method, and our own script averages over energy, so counts and shares are approximate.", "A shell's centre is the mean energy of the middle 80% of its filled states, over all its element's atoms, and its marks are the means around their 10% and 90% points. Its count includes its share of the bonds, so a formally empty shell has one too.", "Energies are from the Fermi level, and states are counted down to −12 eV. A shell may have gaps between its marks, so its centre is a mean and needn't be a level. Weight in a distant band can pull a mark far out, and the centre too.", "Densities of states are of both spins, and are converged to about 5%, except beside narrow peaks and in dips. Those at the Fermi level are averaged over about 0.1 eV, so beside a steep edge they take in its tail."], "caution": "Some of these results are doubtful; see the notes after them.", "structure": {"cell": {"a": 4.226, "b": 6.987, "c": 12.502}, "sites": [["Mg", "2a", 0, 0, 0], ["Mg", "4i", 0, 0, 0.3514], ["Mg", "4j", 0.5, 0, 0.1731], ["Rh", "2d", 0.5, 0, 0.5], ["Pd", "4h", 0, 0.2696, 0.5], ["Pd", "8l", 0, 0.24, 0.1676]], "relaxed_in": "r²SCAN", "starting_structure": "a calculated one from the Alexandria database"}, "values": {"filled_shells": {"Rh 4d": {"electrons_per_atom": 8.6, "centre_eV": -1.56, "lower_mark_eV": -3.9, "upper_mark_eV": -0.3}, "Pd 4d": {"electrons_per_atom": 9.6, "centre_eV": -2.98, "lower_mark_eV": -4.3, "upper_mark_eV": -1.5}}, "states_at_the_fermi_level_per_eV_per_atom": 0.37, "mean_states_per_eV_per_atom_in_ranges_from_the_fermi_level": {"−1.5 to 0 eV": 0.68, "−0.3 to 0 eV": 0.52, "0 to 0.3 eV": 0.3, "0 to 1.5 eV": 0.32}, "shares_at_the_fermi_level_percent": {"Rh 4d": 32, "Pd 4d": 25, "the rest": 43}, "states_at_the_fermi_level_per_eV_per_atom_of_its_element": {"Rh 4d": 1.44, "Pd 4d": 0.19}}, "ground_state": {"method": "r²SCAN", "program": "our DFT code", "energy_above_hull_meV_per_atom": 51, "magnetic_order": "none"}, "notes_on_the_results": {"notes": ["Within 1.5 eV of the Fermi level the density of states, per eV and atom and averaged over about 0.1 eV, is highest (1.04) at −0.50 eV. It stays above half of that from −1.28 to −0.12 eV. Within 1.5 eV of the Fermi level it is lowest (0.25) at +0.65 eV.", "The rest of the states lies in shells that aren't named, such as most elements' outer s, or in no orbital, as between the atoms. At the Fermi level it is so large that the named shells are a poor description. Most metals' empty p shells aren't projected on, so their neighbours' counts and shares take in part of that weight."]}, "run_times": {"this_property": ["Our DFT code, r²SCAN single point with density of states (12 atoms, 9×9×9 k-mesh, 16×16×16 k-mesh for the density of states): 53 s on 16 vCPUs (AMD EPYC)."]}}